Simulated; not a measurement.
{"formula": "C2H5KN3O4PS", "space_group": "P-1", "property": "Seebeck coefficient against doping and temperature", "of": {"carriers": "holes"}, "method": {"name": "Boltzmann equation at a constant relaxation time, on HSE06's bands with spin–orbit coupling, as our own script fitted them to its levels and r²SCAN's", "program": "The DFT code and BoltzTraP2 26.3.1", "known_error": "In our only tests with gaps over 1 eV in r²SCAN, on three oxides and TiCoSb, whose gaps reach 2.2 eV, it fell short of all 14 measured coefficients, typically by a third. Our checks add no k-points between the lines that a note describes, so a value can occasionally be off by several times what they show, above all where many bands cross near an edge, as in a supercell."}, "notes": ["Each mass is that of one parabolic band with as many holes and the same conductivity or Seebeck coefficient.", "The values without an axis are for grains of all orientations side by side. In so low a symmetry the axes are the conductivity's principal ones, which are found anew at each doping and temperature.", "While one sign of carrier conducts, the coefficient depends on how the relaxation time changes with energy, and not on its length. The second set of values has scattering in proportion to the density of states, which in doped crystals missed measurements by more, nearly always falling short, and sometimes had the wrong sign.", "Doping only moves the Fermi level in the static crystal's bands, which is crude at 10²¹ per cm³. Phonon drag and polarons are left out, and whether the crystal can be so doped or so heated isn't calculated.", "The remaining notes are on the crystal's structure and ground state.", "The gap in r²SCAN+rVV10 is typically 20 to 30% too narrow, by our tests."], "caution": "Some of these results are doubtful; see the notes after them.", "structure": {"cell": {"a": 5.978, "b": 6.793, "c": 10.458, "alpha": 87.25, "beta": 78, "gamma": 77.06}, "sites": [["K", "2i", 0.0198, 0.1759, 0.1774], ["C", "2i", 0.2878, 0.498, 0.3558], ["C", "2i", 0.3309, 0.7847, 0.4787], ["P", "2i", 0.4289, 0.2651, 0.769], ["O", "2i", 0.19, 0.355, 0.3599], ["O", "2i", 0.259, 0.8829, 0.5814], ["O", "2i", 0.3878, 0.7945, 0.9157], ["O", "2i", 0.4078, 0.8861, 0.1632], ["N", "2i", 0.2163, 0.6408, 0.4538], ["N", "2i", 0.4698, 0.5202, 0.2588], ["N", "2i", 0.4767, 0.1942, 0.6109], ["H", "2i", 0.067, 0.6329, 0.5226], ["H", "2i", 0.3845, 0.8009, 0.0094], ["H", "2i", 0.3932, 0.0842, 0.5918], ["H", "2i", 0.4568, 0.9093, 0.8811], ["H", "2i", 0.4846, 0.5895, 0.8133], ["S", "2i", 0.0966, 0.3173, 0.8498]], "relaxed_in": "r²SCAN+rVV10", "starting_structure": "a calculated one from the Materials Project"}, "values": {"net_doping_per_cm3": [1e+18, 1e+19, 1e+20, 1e+21], "seebeck_coefficient_microvolt_per_K": {"300 K": [767, 569, 370, 166], "600 K": [799, 600, 401, 199], "900 K": [819, 621, 422, 221]}, "seebeck_coefficient_with_scattering_by_density_of_states_microvolt_per_K": {"300 K": [758, 560, 361, 161], "600 K": [817, 619, 421, 223], "900 K": [854, 655, 457, 260]}, "seebeck_coefficient_by_axis_microvolt_per_K": {"best conducting": {"300 K": [768, 570, 371, 169], "600 K": [802, 604, 405, 203], "900 K": [824, 625, 427, 226]}, "second": {"300 K": [762, 563, 364, 158], "600 K": [780, 582, 383, 177], "900 K": [790, 592, 393, 188]}, "third": {"300 K": [784, 585, 387, 188], "600 K": [838, 640, 442, 244], "900 K": [868, 670, 472, 273]}}, "conductivity_over_relaxation_time_1e18_per_ohm_m_s": {"300 K": [0.00094, 0.0093, 0.092, 0.8], "600 K": [0.00049, 0.0049, 0.049, 0.44], "900 K": [0.00035, 0.0035, 0.034, 0.32]}, "conductivity_over_relaxation_time_by_axis_1e18_per_ohm_m_s": {"best conducting": {"300 K": [0.0015, 0.015, 0.15, 1.3], "600 K": [0.00082, 0.0082, 0.081, 0.74], "900 K": [0.00059, 0.0059, 0.059, 0.55]}, "second": {"300 K": [0.001, 0.01, 0.1, 0.88], "600 K": [0.0005, 0.005, 0.049, 0.44], "900 K": [0.00032, 0.0032, 0.031, 0.28]}, "third": {"300 K": [0.00023, 0.0023, 0.023, 0.21], "600 K": [0.00015, 0.0015, 0.015, 0.14], "900 K": [0.00013, 0.0013, 0.013, 0.13]}}, "fermi_level_below_the_valence_band_top_eV": {"300 K": [-0.2, -0.14, -0.08, -0.01], "600 K": [-0.43, -0.31, -0.19, -0.07], "900 K": [-0.67, -0.49, -0.31, -0.13]}, "conductivity_mass_in_electron_masses": {"300 K": [30, 30, 31, 35], "600 K": [57, 57, 58, 64], "900 K": [81, 81, 82, 88]}, "seebeck_mass_in_electron_masses": {"300 K": [8.3, 8.3, 8.2, 7.1], "600 K": [5.3, 5.3, 5.3, 4.8], "900 K": [4.2, 4.2, 4.1, 3.8]}, "highest_power_factor_over_relaxation_time_1e10_W_per_m_K2_s": {"300 K": 2.3, "600 K": 1.7, "900 K": 1.6}, "doping_at_that_power_factor_per_cm3": {"300 K": 7e+20, "600 K": 1e+21, "900 K": 1e+21}, "seebeck_coefficient_at_that_power_factor_microvolt_per_K": {"300 K": 201, "600 K": 203, "900 K": 221}, "gap_of_these_bands_eV": 5.16}, "ground_state": {"method": "r²SCAN+rVV10", "program": "dft", "energy_above_hull_meV_per_atom": 83, "magnetic_order": "none"}, "notes_on_the_results": {"notes": ["The holes are so heavy that they may hop rather than move in bands, which the calculation assumes.", "The bands are r²SCAN's, corrected by a fit to HSE06's own levels at 37 k-points. Near the edges the fit misses a point that is left out of it by about 4 meV, on average.", "The bands have a gap of 5.16 eV, against a gap of 4.25 eV in r²SCAN with spin–orbit coupling.", "Within 0.3 eV of their top, the valence bands have maxima at a point near k = (0.15, −0.17, 0.28) (2 valleys), at Γ (one valley, 0.03 eV lower) and at the zone-boundary point k = (0.5, 0, 0.5) (one valley, 0.16 eV lower). Here k is in the reciprocal axes of the conventional cell. Valleys with a barrier of under 15 meV between them count as one. Where two bands cross, the interpolation can make the crossing look like a valley.", "The sums count the calculated bands' states within 1.2 eV of the band edges, with BoltzTraP2's limit on the Fermi function's argument (fd._FD_XMAX) set to 60. For the second set, our script finds the mean squared velocity at each energy in bins of 0.005 meV, on up to eight randomly shifted k-meshes.", "BoltzTraP2 interpolated the bands from 362 k-points that symmetry leaves distinct, and misses further points near the edges by about 1 meV. The crystal's lattice planes lie up to 10.2 Å apart, so each k-point near a band edge was put on a line of 12 across the zone, at right angles to those planes. As a check, the sums were repeated with lines of half as many, and with a Fourier series that is smoother from one line to the next, each time with other random shifts. That changes the given tables of Seebeck coefficients and conductivities by 3% or less, with a coefficient's size taken as at least 86 μV/K and at most 500.", "The highest power factor is sought among the dopings of 10¹⁷ to 10²¹ per cm³ that give the coefficient the carriers' own sign, and leave the Fermi level within 0.5 eV of the gap. At 900 K it is still rising at one of those limits."]}, "run_times": {"this_property": ["r²SCAN single point, 2 runs (34 atoms): 8 s (30 k-points) and 23 s (108 k-points) on 16 vCPUs (AMD EPYC).", "r²SCAN single point with band energies, 2 runs (34 atoms, 30 k-points): 14 s (bands at 52 k-points) and 20 s (bands at 109 k-points) on 16 vCPUs (AMD EPYC).", "r²SCAN+SOC single point with band energies, 4 runs (34 atoms, 30 k-points): from 12 s (bands at 7 k-points) to 98 s (bands at 88 k-points) on 16 vCPUs, summing to 2.7 min.", "Gaussian-process model of a hybrid's correction to the bands, 3 runs: 1 to 2 s each on 4 vCPUs (Intel Xeon), summing to 5 s.", "HSE06+SOC single point with band energies, 3 runs (34 atoms, 12 k-points, light settings): from 87 s (bands at 9 k-points) to 2.4 min (bands at 12 k-points) on 32 vCPUs (Intel Xeon), summing to 6.1 min.", "r²SCAN+SOC single point with band energies, 3 runs (34 atoms, 30 k-points): from 2.3 min (bands at 89 k-points) to 6.4 min (bands at 88 k-points) on 16 vCPUs (Intel Xeon), summing to 11 min.", "BoltzTraP2, band interpolation and Boltzmann transport, 3 runs (34 atoms, 7 bands): from 12 s (182 irreducible k-points) to 16 s (362 irreducible k-points) on 4 vCPUs (AMD EPYC), summing to 42 s.", "BoltzTraP2, band interpolation and search for valleys (34 atoms, 7 bands, 103 irreducible k-points): 2 s on 4 vCPUs (AMD EPYC).", "Together these used 7.3 vCPU-hours."]}}